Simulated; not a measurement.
{"formula": "BaY2O4", "space_group": "Cmcm", "property": "orbital make-up of the electronic states", "method": {"name": "r²SCAN, with Löwdin's projections of the states", "program": "our DFT code", "known_error": "In our tests on 61 crystals, our DFT code and VASP agreed within 0.05 eV on a centre and 1 point on a share nine times in ten, but another choice of orbitals often changes a share by 10 to 60% of itself, and typically moves a centre by 0.1 eV, or by 0.3 for an early metal's d and 0.7 for a metal's p."}, "notes": ["Our DFT code projects the states on free atoms' orbitals, made orthogonal by Löwdin's method, and our own script averages over energy, so counts and shares are approximate.", "A shell's centre is the mean energy of the middle 80% of its filled states, over all its element's atoms, and its marks are the means around their 10% and 90% points. Its count includes its share of the bonds, so a formally empty shell has one too.", "What a shell has below the lowest energy that is counted, as in the 2s bands of N, O and F, is left out, so its count can be short.", "Energies are from the valence-band top, and states are counted down to −12 eV, or −17 for Ba 5p. A shell may have gaps between its marks, so its centre is a mean and needn't be a level. Weight in a distant band can pull a mark far out, and the centre too.", "The shares of the highest filled and the lowest empty state are means over any states that are degenerate with them. Those within 0.3 eV can differ, since a flatter band nearby can outweigh that state.", "The rest of the states lies in shells that aren't named, such as most elements' outer s, or in no orbital, as between the atoms. Most metals' empty p shells aren't projected on, so their neighbours' counts and shares take in part of that weight.", "The empty d shell of Ba is projected on for the shares, and not for the counts.", "The d shells of Ba and Y are wide enough to take in part of the neighbours' states, so their weight in the filled states can be too high.", "These states are calculated without spin–orbit coupling, which would split Ba 5p.", "The remaining notes are on the crystal's structure and ground state.", "The gap in r²SCAN is typically 20 to 30% too narrow, by our tests."], "caution": "The crystal's structure or ground state is in some doubt; see the notes after the results.", "structure": {"cell": {"a": 3.429, "b": 11.31, "c": 11.411}, "sites": [["Ba", "4c", 0, 0.1124, 0.25], ["Y", "8f", 0, 0.3656, 0.0708], ["O", "4a", 0, 0, 0], ["O", "4c", 0, 0.44, 0.25], ["O", "8f", 0, 0.261, 0.6022]], "relaxed_in": "r²SCAN", "starting_structure": "a calculated one from the Alexandria database"}, "values": {"filled_shells": {"Ba 5p": {"electrons_per_atom": 5.9, "centre_eV": -10.35, "lower_mark_eV": -10.9, "upper_mark_eV": -8.9}, "Y 4d": {"electrons_per_atom": 1.2, "centre_eV": -1.83, "lower_mark_eV": -2.8, "upper_mark_eV": -0.8}, "O 2p": {"electrons_per_atom": 5.1, "centre_eV": -1.28, "lower_mark_eV": -2.4, "upper_mark_eV": -0.3}}, "shares_within_0.3_eV_of_the_valence_band_top_percent": {"O 2p": 92, "Y 4d": 2, "Ba 5d": 2, "the rest": 4}, "shares_within_0.3_eV_of_the_conduction_band_bottom_percent": {"Y 4d": 61, "Ba 5d": 32, "O 2p": 4, "the rest": 4}, "shares_of_the_highest_filled_state_percent": {"O 2p": 95, "Y 4d": 1, "the rest": 4}, "shares_of_the_lowest_empty_state_percent": {"Y 4d": 60, "Ba 5d": 35, "O 2p": 2, "the rest": 3}}, "ground_state": {"method": "r²SCAN", "program": "our DFT code", "energy_above_hull_meV_per_atom": 44, "magnetic_order": "none"}, "notes_on_the_results": {"notes": ["The highest energy at which Ba 5p holds most of the states is −9.56 eV, and the next band begins 6.55 eV above that.", "The remaining notes are on the crystal's structure and ground state.", "The crystal lies 44 meV per atom above another structure of this formula, one from the Materials Project in space group Pnma."]}, "run_times": {"this_property": ["Our DFT code, r²SCAN single point with density of states, 2 runs (14 atoms, 192 k-points, 1,445-point k-mesh for the density of states): 26 to 31 s each on 16 vCPUs (AMD EPYC).", "Of these, the runs added for the analysis of the shells (methods run: r²SCAN) used 6.9 vCPU-minutes.", "Of these, the runs added for the analysis of the band edges (methods run: r²SCAN) used 8.3 vCPU-minutes.", "A calculation may also rest on runs that weren't added for it."]}}